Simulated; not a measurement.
{"formula": "Sr0.75Y0.25PtSn", "space_group": "Pnma", "property": "random alloy", "of": {"alloy": "Sr1-xYxPtSn", "x": 0.25}, "method": {"name": "r²SCAN on a special quasirandom cell of 60 atoms, at 0 K and without the entropy of mixing", "program": "The DFT code, and icet 4.0 for the arrangement", "known_error": "We have no test on such alloys, and in our tests on eight alloys of two metals, the mixing energy missed the measured or fitted one by 17 meV per atom on average, and by 48 in Cu–Au."}, "notes": ["Neither end member was found to have moments, and the cell was calculated without spin.", "r²SCAN puts grey tin, the reference for Sn, about 0.1 eV per atom too far below white tin, the metal (against the real difference in Mehl et al., arXiv:2010.07168). So a metal's formation energy can be about 0.1 eV too high for each Sn atom, as our fit to measured intermetallics also finds, with a wide scatter. That changes its energy above the hull only where elemental Sn is a competing phase."], "values": {"mixing_energy_meV_per_atom": 14.9, "interaction_parameter_eV_per_shared_site": 0.238, "formation_energy_eV_per_atom": -0.979, "density_g_per_cm3": 9.36, "volume_Å3_per_atom": 23.75, "volume_above_vegards_law_percent": 0.0}, "structure": {"cell": {"a": 7.57, "b": 4.696, "c": 8.017}, "sites": [[{"Sr": 0.75, "Y": 0.25}, "4c", 0.0179, 0.25, 0.1901], ["Pt", "4c", 0.2959, 0.25, 0.9017], ["Sn", "4c", 0.1707, 0.25, 0.5793]], "relaxed_in": "r²SCAN", "starting_structure": "one between the relaxed SrPtSn and YPtSn, both begun in the structure of SrPtSn, which is a measured one from the Crystallography Open Database"}, "ground_state": {"method": "r²SCAN", "program": "dft", "energy_above_hull_meV_per_atom": 17}, "notes_on_the_results": {"notes": ["The mixing energy takes the end members on the cell's own k-points, and would be 14.7 meV per atom with them on their usual meshes. In our tests on small cells of metals, the k-points left errors of up to 4 meV per atom in the mixing energy.", "The structure is the supercell's average, in SrPtSn's symmetry, and the atoms lie up to 0.23 Å from its sites. A learned potential took the relaxation's first steps, and DFT finished it.", "The formation energy is relative to fcc Sr (ferromagnetic in r²SCAN, unlike the real metal; the moments lower that metal by about 8 meV per Sr atom), hcp Y (ferromagnetic in r²SCAN, unlike the real metal; the moments lower that metal by about 40 meV per Y atom), fcc Pt and grey Sn."]}, "run_times": {"this_property": ["r²SCAN single point, 4 runs (12 atoms): from 10 s (128 k-points, light settings) to 25 s (128 k-points, spin-polarised, light settings) on 4 vCPUs (AMD EPYC), summing to 72 s.", "r²SCAN single point (12 atoms, 320 k-points): 16 s on 16 vCPUs (AMD EPYC).", "r²SCAN relaxation (12 atoms, 128 k-points, 6 steps): 11 s on 16 vCPUs (AMD EPYC).", "r²SCAN single point with band energies (12 atoms, 160 k-points, bands at 160 k-points): 17 s on 16 vCPUs (AMD EPYC).", "r²SCAN single point with density of states (12 atoms, 72 k-points, 576-point k-mesh for the density of states): 12 s on 16 vCPUs (AMD EPYC).", "r²SCAN+SOC single point with density of states (12 atoms, 72 k-points, 576-point k-mesh for the density of states): 40 s on 16 vCPUs (AMD EPYC).", "The learned potential PET-MAD, first guess at the structure, which DFT may not use (12 atoms): 12 s on 4 vCPUs (AMD EPYC).", "r²SCAN single point, 6 runs (12 atoms): from 12 s (128 k-points, light settings) to 27 s (320 k-points) on 4 vCPUs (AMD EPYC), summing to 2.1 min.", "r²SCAN single point, 3 runs: from 21 s (12 atoms, 360 k-points) to 3.4 min (60 atoms, 72 k-points) on 16 vCPUs (AMD EPYC), summing to 4.2 min.", "r²SCAN relaxation, 3 runs: from 11 s (12 atoms, 144 k-points, 5 steps) to 3.6 min (60 atoms, 36 k-points, 5 steps) on 16 vCPUs (AMD EPYC), summing to 4.0 min.", "r²SCAN relaxation (12 atoms, 54 k-points, 6 steps): 22 s on 4 vCPUs (AMD EPYC).", "r²SCAN single point with band energies (12 atoms, 168 k-points, bands at 174 k-points): 13 s on 16 vCPUs (AMD EPYC).", "The learned potential PET-MAD, relaxations of the shaken end members, with the choice of their supercell (60 atoms): 33 s on 4 vCPUs (AMD EPYC).", "icet and the learned potential PET-MAD, search for a special quasirandom structure, and its relaxation to start DFT from (60 atoms): 37 s on 4 vCPUs (AMD EPYC).", "Together these used 3.0 vCPU-hours.", "Of these, the runs added for a random alloy's supercell (methods run: r²SCAN, a learned potential) used 2.8 vCPU-hours.", "A calculation may also rest on runs that weren't added for it.", "Its runs, timed or not, include those on its pure end members."]}}